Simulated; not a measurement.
{"formula": "Gd0.375Y0.625AlO3", "space_group": "Pnma", "property": "random alloy", "of": {"alloy": "Gd1-xYxAlO3", "x": 0.625}, "method": {"name": "r²SCAN on a special quasirandom cell of 80 atoms, at 0 K and without the entropy of mixing; the gap is HSE06's without spin–orbit coupling, from that cell's highest filled level to its lowest empty one", "program": "The DFT code, and icet 4.0 for the arrangement"}, "notes": ["The gap is that of one small arrangement, whose outermost levels may lie on a few atoms, so it can differ in a larger cell.", "r²SCAN can choose the wrong magnetic order for an end member, or give one to a crystal that really has none.", "The distances are means over each shared site's 8 nearest atoms.", "Our list of phases has no other structure of this formula, so none was compared."], "structure": {"cell": {"a": 5.319, "b": 7.404, "c": 5.206}, "sites": [[{"Gd": 0.375, "Y": 0.625}, "4c", 0.0483, 0.25, 0.4891], ["Al", "4a", 0, 0, 0], ["O", "4c", 0.4807, 0.25, 0.5803], ["O", "8d", 0.2093, 0.5425, 0.7094]], "relaxed_in": "r²SCAN", "starting_structure": "one between the relaxed GdAlO3 and YAlO3, both begun in the structure of GdAlO3, which is a measured one from the Crystallography Open Database"}, "values": {"band_gap_eV": 7.17, "mixing_energy_meV_per_atom": 1.6, "interaction_parameter_eV_per_shared_site": 0.033, "formation_energy_eV_per_atom": -3.614, "net_spin_moment_μB_per_atom": 0.0, "mean_sizes_of_spin_moments_in_atomic_spheres_μB": {"Gd": 6.86}, "density_g_per_cm3": 6.14, "volume_Å3_per_atom": 10.25, "volume_above_vegards_law_percent": 0.0, "mean_nearest_neighbour_distances_Å": {"Gd–O": 2.44, "Y–O": 2.41}}, "ground_state": {"method": "r²SCAN", "program": "dft", "energy_above_hull_meV_per_atom": 2}, "notes_on_the_results": {"notes": ["The cell's spins were started in the antiferromagnetic order that was found for GdAlO3. No other start was tried, so a lower state may exist, and a real alloy's spins may be disordered. The mixing energy is taken from each end member's own lowest state, which for YAlO3 has no moments.", "The search for the arrangement kept half of the Y atoms on the sites of each direction of spin, as a random alloy has them on average. The cell is partly ordered, since its pairs' correlations miss a random alloy's by up to 0.56, so its mixing energy may differ from a random alloy's.", "The structure is the supercell's average, in GdAlO3's symmetry, and the atoms lie up to 0.04 Å from its sites. A learned potential took the relaxation's first steps, and DFT finished it.", "The formation energy is relative to ferromagnetic hcp Gd, hcp Y (ferromagnetic in r²SCAN, unlike the real metal; the moments lower it by about 40 meV per atom), fcc Al and O₂ molecules."], "on_the_method": {"known_error": "In our tests on 19 crystals other than halides to which it gave over 6 eV, HSE06 missed the measured gap, mostly an edge of absorption, by 0.65 eV on average, and was usually too narrow."}}, "run_times": {"this_property": ["r²SCAN single point, 13 runs (20 atoms): from 13 s (54 k-points, spin-polarised, light settings) to 69 s (200 k-points, spin-polarised) on 4 vCPUs, summing to 4.5 min.", "r²SCAN single point, 10 runs (spin-polarised): from 7 s (40 atoms, 3×3×3 k-mesh, light settings) to 11 min (80 atoms, 48 k-points) on 16 vCPUs, summing to 13 min.", "r²SCAN relaxation, 3 runs: from 8 s (20 atoms, 54 k-points, spin-polarised, 6 steps) to 5.6 min (80 atoms, 3×3×3 k-mesh, spin-polarised, 5 steps) on 16 vCPUs, summing to 5.8 min.", "r²SCAN single point with band energies, 4 runs: from 8 s (20 atoms, 54 k-points, bands at 80 k-points) to 8.0 min (80 atoms, 48 k-points, bands at 37 k-points, spin-polarised) on 16 vCPUs, summing to 16 min.", "r²SCAN single point with band energies, 3 runs (20 atoms): from 16 s (54 k-points, bands at 12 k-points) to 2.5 min (200 k-points, bands at 18 k-points, spin-polarised) on 4 vCPUs, summing to 4.5 min.", "The learned potential PET-MAD, first guess at the structure, which DFT may not use (20 atoms): 11 s on 4 vCPUs (Intel Xeon).", "The learned potential PET-OMat, relaxations of the shaken end members, with the choice of their supercell (80 atoms): 16 s on 4 vCPUs (Intel Xeon).", "icet and the learned potential PET-OMat, search for a special quasirandom structure, and its relaxation to start DFT from, 2 runs (80 atoms): 21 to 70 s each on 4 vCPUs.", "HSE06 single point (80 atoms, 8 k-points, spin-polarised): 3.3 min on 32 vCPUs (Intel Xeon).", "Together these used 12 vCPU-hours.", "Its runs, timed or not, include those on its pure end members."]}}